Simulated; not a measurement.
{"formula": "Ce2SiS5", "space_group": "P2_1/c", "property": "orbital make-up of the electronic states", "method": {"name": "r²SCAN, with Löwdin's projections of the states", "program": "our DFT code", "known_error": "In our tests on 61 crystals, our DFT code and VASP agreed within 0.05 eV on a centre and 1 point on a share nine times in ten, but another choice of orbitals often changes a share by 10 to 60% of itself, and typically moves a centre by 0.1 eV, or by 0.3 for an early metal's d and 0.7 for a metal's p."}, "notes": ["Our DFT code projects the states on free atoms' orbitals, made orthogonal by Löwdin's method, and our own script averages over energy, so counts and shares are approximate.", "The remaining notes are on the crystal's structure and ground state.", "r²SCAN leaves the 4f electron of trivalent Ce at the Fermi level, which can make an insulator a metal. A partly filled 4f shell has several states in r²SCAN, and a calculation can end in one that is up to 0.1 eV per atom above the lowest.", "Beside the open 4f shell of trivalent Ce, Eu or Yb, the gap in r²SCAN usually opens at the 4f levels, and was 4 to 8 times too narrow in our tests on five oxides.", "r²SCAN can choose the wrong magnetic order, or give one to a crystal that really has none."], "caution": "The crystal's structure or ground state is in some doubt; see the notes after the results.", "values": {"filled_shells": null, "shares_of_the_band_edges_percent": null}, "structure": {"cell": {"a": 7.574, "b": 12.602, "c": 7.874, "beta": 101.55}, "sites": [["Ce", "4e", 0.1657, 0.166, 0.1331], ["Ce", "4e", 0.2389, 0.5942, 0.0449], ["Si", "4e", 0.3295, 0.6166, 0.5966], ["S", "4e", 0.128, 0.7026, 0.6961], ["S", "4e", 0.1372, 0.1204, 0.497], ["S", "4e", 0.1745, 0.5304, 0.3871], ["S", "4e", 0.4205, 0.4979, 0.7816], ["S", "4e", 0.474, 0.2264, 0.9464]], "relaxed_in": "r²SCAN", "starting_structure": "a measured one from the Crystallography Open Database"}, "ground_state": {"method": "r²SCAN", "program": "our DFT code", "energy_above_hull_meV_per_atom": 0, "magnetic_order": "ferrimagnetic", "kind_of_order_is_decided_in_this_method": false}, "notes_on_the_results": {"notes": ["A run for this analysis departs from the ground state's: a moment differs by 1.96 μB. So one of the two isn't converged, or they are in different states. For that reason its figures, which follow, don't count as the crystal's values. Filled states per atom, of the shells that this analysis covers, with their centre, and in brackets their mean energies around the 10% and the 90% mark: Ce 5d, 1.7 electrons at −4.51 eV (−12.60 to −2.21); Ce 4f, 1.2 electrons at −0.49 eV (−2.49 to 0.00); Si 3p, 2.1 electrons at −8.13 eV (−13.67 to −4.31); S 3p, 4.6 electrons at −3.46 eV (−5.97 to −1.97). Energies are from the valence-band top, and states are counted down to −12 eV, or −17 for Ce 5d, Si 3p and S 3p. A shell may have gaps between its marks, and a little weight in a distant band can pull either one far out. The d shell of Ce is wide enough to take in part of its neighbours' states, so its count can be too high.", "A run for this analysis departs from the ground state's: a moment differs by 1.96 μB. So one of the two isn't converged, or they are in different states. For that reason its figures, which follow, don't count as the crystal's values. States within 0.3 eV of the valence-band top: 97% Ce 4f, 1% S 3p and 1% Ce 5d. The highest filled state itself is 97% Ce 4f, 2% S 3p and 1% Ce 5d. States within 0.3 eV of the conduction-band bottom: 96% Ce 4f, 1% Ce 5d and 1% S 3p. The lowest empty state itself is 94% Ce 4f, 4% Ce 5d and 1% S 3p. The analysis covers only Ce 5d, Ce 4f, Si 3p and S 3p, so any other shell, such as the s of Ce, counts among the other orbitals, however large its part. The other spin's edge lies 0.03 eV below the top and 0.02 eV above the bottom. The top and the bottom have opposite spins.", "The remaining notes are on the crystal's structure and ground state.", "Learned potentials relaxed some other structures of this formula and put them higher, and DFT didn't calculate them, so one may still be lower.", "The magnetic order is undecided, since the lowest states are too close to rank with confidence."]}, "run_times": {"this_property": ["Our DFT code, r²SCAN single point with density of states, with its SCF unconverged, 2 runs (32 atoms, 320-point k-mesh for the density of states, spin-polarised): 17 min (48 k-points) and 96 min (144 k-points) on 16 vCPUs (AMD EPYC).", "Our DFT code, r²SCAN single point with density of states, 2 runs (32 atoms, 320-point k-mesh for the density of states, spin-polarised): 44 min (48 k-points) and 1.7 h (144 k-points) on 32 vCPUs (AMD EPYC).", "Together these used 108 vCPU-hours."]}}